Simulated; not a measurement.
{"formula": "YbGeTeO6", "space_group": "P312", "property": "magnetic ground state among collinear orders", "method": {"name": "r²SCAN", "program": "dft", "known_error": "On compounds of Ce, Yb and the actinides in our tests, it told rightly whether a magnet has a net moment or is an antiferromagnet in 29 of 41, and gave moments to 30 of 43 that have no magnetic order. Its competing phases and elements may have used any of our builds. Put on one zero, their energies agreed within 0.13 meV per atom in nine of ten, but about one magnetic run in fifty ended in another state."}, "notes": ["The moments are spins alone, and a site's is that within a sphere whose radius is about 0.4 of its atom's shortest bond.", "The values with spin–orbit coupling rest on a further run, with no atom moved and the spins started along c. All the others leave it out.", "r²SCAN binds trivalent Yb too weakly, by about 0.6 eV for each Yb atom beyond its usual error, and divalent YbCl₂ by 0.4, in our tests against measurement. It also puts Yb's filled 4f levels too high, which narrows the gap of a compound of divalent Yb or closes it.", "r²SCAN can give a metal moments that are too large, or that the real one lacks, and can choose the wrong order."], "caution": "Some of these results are doubtful; see the notes after them.", "values": {"magnetic_order": "antiferromagnetic", "kind_of_order_is_decided_in_this_method": false, "net_moment_μB_per_formula_unit": 0.0, "site_moments_μB": {"Yb": [0.32, -0.32]}, "with_spin_orbit": {"sizes_of_spin_moments_μB": {"Yb": 0.2}}, "without_it_on_the_same_k_points": {"sizes_of_spin_moments_μB": {"Yb": 0.33}}, "list_of_orders": [{"order": "the ground state's order (spins opposed in none of the Yb–Yb pairs at 4.98 Å and 2/3 at 5.11 Å)", "energy_meV_per_magnetic_atom": -1.4}, {"order": "spins opposed in all of the Yb–Yb pairs at 4.98 Å and 2/3 at 5.11 Å", "energy_meV_per_magnetic_atom": -0.5}, {"order": "parallel spins", "energy_meV_per_magnetic_atom": 0}, {"order": "spins opposed in all of the Yb–Yb pairs at 4.98 Å and none at 5.11 Å", "energy_meV_per_magnetic_atom": 0.0}]}, "structure": {"cell": {"a": 5.106, "c": 4.984}, "sites": [["Yb", "1a", 0, 0, 0], ["Ge", "1d", "1/3", "2/3", 0.5], ["Te", "1f", "2/3", "1/3", 0.5], ["O", "6l", 0.0094, 0.3742, 0.7149]], "relaxed_in": "r²SCAN", "starting_structure": "a calculated one from the Open Quantum Materials Database"}, "ground_state": {"method": "r²SCAN", "program": "dft", "energy_above_hull_meV_per_atom": 90}, "notes_on_the_results": {"notes": ["By their coarse meshes of k-points, the list's energies can be several meV off.", "The magnetic order is undecided, since the lowest states are too close to rank with confidence. The values are for one of them. Spins are parallel out to 4.98 Å, and opposed in 2/3 of the Yb–Yb pairs at 5.11 Å and in 2/3 at 7.14 Å. The spins form alternating (100) layers, 4.4 Å apart.", "This is the lowest state found from seven collinear starts. The list's distances and energies, per Yb, are from rougher runs with fewer k-points, on the structure relaxed from parallel spins. With the full k-points, and relaxed only where that promised a gain, this state lies 1.8 meV per Yb below parallel spins. Relaxing this order promised next to no gain, so its structure is the one to which the parallel start relaxed. The list leaves out the state without moments, which lies at +28.", "With an open 4f shell on Yb, the crystal may really have a gap: in our tests r²SCAN left none in NaYbS₂, to which HSE06 gave 2.2 eV.", "Spin–orbit coupling takes the ground state's density of states at the Fermi level from 0.49 to 0.62 per eV per atom."]}}